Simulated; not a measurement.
{"formula": "Ba2Pd2As", "space_group": "C2/m", "property": "electric field gradients and quadrupole couplings", "method": {"name": "r²SCAN+rVV10", "program": "dft", "known_error": "In our tests on 74 crystals, 83 quadrupole couplings of various elements lay typically 10% from the measured ones, and within 25% four times in five, though small ones can be far off."}, "notes": ["The gradients are for atoms at rest. Vzz is the tensor's principal value of largest size. A coupling is the size of eQVzz/h, for the isotope's tabulated quadrupole moment Q (Stone, IAEA, INDC(NDS)-0833, 2021). A site's number counts its element's sites in the structure's order."], "caution": "Some of these results are doubtful; see the notes after them.", "values": {"sites": {"Ba1": {"Vzz_1e21_V_per_m2": 7.38, "asymmetry": 0.22, "isotope": "137Ba", "quadrupole_coupling_size_MHz": 42.1, "highest_NQR_line_MHz": 21.2}, "Ba2": {"Vzz_1e21_V_per_m2": -10.6, "asymmetry": 0.32, "isotope": "137Ba", "quadrupole_coupling_size_MHz": 60.4, "highest_NQR_line_MHz": 30.7}, "Pd1": {"Vzz_1e21_V_per_m2": null}, "Pd2": {"Vzz_1e21_V_per_m2": null}, "As": {"Vzz_1e21_V_per_m2": -11.2, "asymmetry": 0.15, "Vzz_axis": "at 90° to its shortest bond (to Pd)", "isotope": "75As", "quadrupole_coupling_size_MHz": 84.5, "highest_NQR_line_MHz": 42.4}}}, "structure": {"cell": {"a": 11.519, "b": 4.547, "c": 11.794, "beta": 113.77}, "sites": [["Ba", "4i", 0.1014, 0, 0.3926], ["Ba", "4i", 0.2953, 0, 0.865], ["Pd", "4i", 0.0337, 0, 0.9017], ["Pd", "4i", 0.4114, 0, 0.3802], ["As", "4i", 0.4377, 0, 0.1751]], "relaxed_in": "r²SCAN+rVV10", "starting_structure": "a calculated one from the Alexandria database"}, "ground_state": {"method": "r²SCAN+rVV10", "program": "dft", "energy_above_hull_meV_per_atom": 144, "magnetic_order": "none"}, "notes_on_the_results": {"notes": ["In 10²¹ V/m², Vzz comes out as −12.5 (asymmetry 0.64) at Pd1 and −15.3 (asymmetry 0.48) at Pd2. That isn't given as a value, since it's what is left of large parts that cancel, on which our codes have disagreed.", "By Löwdin's projections, As's p orbital along the axis of Vzz holds 1.38 electrons, and the two across it 1.20 each on average. These counts move charge from anions to cations, so they compare only between sites with like neighbours, and to about 0.03 electron. In our tests an imbalance of under 0.2 electron followed the gradient poorly.", "At Ba1 and Ba2, a coarser mesh of k-points may change the gradient by up to a quarter, or by 0.04 × 10²¹ V/m² where it is small."]}, "run_times": {"this_property": ["r²SCAN+rVV10 single point with electric field gradients, 2 runs (10 atoms): 24 s (675 k-points) and 28 s (1,512 k-points) on 16 vCPUs (AMD EPYC).", "r²SCAN+rVV10 single point (10 atoms, 384 k-points): 37 s on 16 vCPUs (Intel Xeon).", "Together these used 24 vCPU-minutes."]}}